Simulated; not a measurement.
{"formula": "Y(NH3)(BH4)3", "space_group": "Cmc2_1", "property": "relaxed structure and formation energy", "method": {"name": "r²SCAN+rVV10", "program": "dft", "known_error": "On layered crystals in our tests, it missed measured formation enthalpies by 0.08 eV per atom and volumes by 1.9% on average. Its competing phases and elements may have used one too. Put on one zero, their energies agreed within 0.13 meV per atom in nine of ten, but about one magnetic run in fifty ended in another state."}, "notes": ["A learned potential took the relaxation's first steps, and DFT finished it. No distortion of lower symmetry was looked for, except any that an order of spins or orbitals brings, so the crystal may be unstable against one.", "The hull is built from a list of measured and predicted phases of these elements, in the same method. Most of those were relaxed by a learned potential and then loosely by DFT, which in a few left the potential's cell as it was.", "In our tests the cohesive energies of 22 transition metals missed by 0.4 eV per atom on average, and a compound carries its elements' errors in proportion.", "The formation energy leaves out zero-point energy, which matters with so much hydrogen, and in our tests those of compounds rich in N–H bonds lay 0.06 to 0.19 eV per atom below their measured enthalpies.", "A label such as H1 counts that element's sites, in the structure's order.", "Our list of phases has no other structure of this formula, so none was compared.", "The gap in r²SCAN+rVV10 is typically 20 to 30% too narrow, by our tests."], "structure": {"cell": {"a": 7.768, "b": 7.661, "c": 11.564}, "sites": [["N", "4a", 0, 0.2343, -0.0099], ["H", "4a", 0, 0.0854, 0.3421], ["H", "4a", 0, 0.1031, 0.9744], ["H", "4a", 0, 0.1653, 0.5079], ["H", "8b", 0.1052, 0.283, 0.9486], ["H", "8b", 0.1272, 0.2993, 0.3842], ["H", "8b", 0.1276, 0.0266, 0.1714], ["H", "8b", 0.1488, 0.4858, 0.5927], ["H", "8b", 0.1642, 0.4769, 0.7688], ["H", "8b", 0.2065, 0.2673, 0.674], ["Y", "4a", 0, 0.2939, 0.1988], ["B", "4a", 0, 0.21, 0.4087], ["B", "8b", 0.2231, 0.4259, 0.6766]], "relaxed_in": "r²SCAN+rVV10", "before_relaxation": {"source": "a calculated one from the Materials Project", "space_group": "Cmc2_1", "cell": {"a": 7.93, "b": 7.789, "c": 12.42}, "sites": [["N", "4a", 0, 0.2224, 0], ["H", "4a", 0, 0.0802, 0.3348], ["H", "4a", 0, 0.0932, 0.9842], ["H", "4a", 0, 0.1682, 0.4888], ["H", "8b", 0.1037, 0.2719, 0.9616], ["H", "8b", 0.1253, 0.2937, 0.3704], ["H", "8b", 0.1272, 0.0142, 0.1729], ["H", "8b", 0.1526, 0.4975, 0.5972], ["H", "8b", 0.1649, 0.4899, 0.7624], ["H", "8b", 0.2093, 0.2821, 0.6744], ["Y", "4a", 0, 0.2815, 0.1978], ["B", "4a", 0, 0.2067, 0.3947], ["B", "8b", 0.2249, 0.4395, 0.6766]]}}, "values": {"formation_energy_eV_per_atom": -0.36, "energy_above_hull_meV_per_atom": 8, "cohesive_energy_eV_per_atom": 3.51, "band_gap_eV": 5.08, "gap_is_direct": false, "least_direct_gap_eV": 5.32, "density_g_per_cm3": 1.45, "volume_Å3_per_atom": 8.6, "magnetic_order": "none", "dimensions_of_bonding": 2, "is_polar": true, "nearest_neighbours_Å": {"N–H": 1.02, "H–B": 1.2, "H–Y": 2.3}, "neighbours": {"N": "3 H at 1.02 Å and 1 Y at 2.46 Å", "H1, H5, H6, H7, H8 and H9": "1 B at 1.22 to 1.23 Å and 1 Y at 2.30 to 2.39 Å", "H2 and H4": "1 N at 1.02 Å", "H3": "1 B at 1.20 Å", "Y": "11 H at 2.30 to 2.39 Å and 1 N at 2.46 Å [distorted YH₁₁N anticuboctahedron]", "B1 and B2": "4 H at 1.20 to 1.23 Å"}, "shortest_distances_of_other_pairs_Å": {"Y–B": 2.51}, "lowest_mixture_of_other_formulas": [{"formula": "Y(BH4)3", "space_group": "Fm-3c", "share_of_atoms": 0.533, "formation_energy_eV_per_atom": -0.332, "structure_is_by_analogy": true}, {"formula": "H2", "space_group": "I4/mmm", "share_of_atoms": 0.3, "formation_energy_eV_per_atom": -0.004, "structure_is_from": "the Materials Project"}, {"formula": "BN", "space_group": "P6_3/mmc", "share_of_atoms": 0.1, "formation_energy_eV_per_atom": -1.409, "structure_is_from": "the Materials Project"}, {"formula": "YH3", "space_group": "P6_3cm", "share_of_atoms": 0.067, "formation_energy_eV_per_atom": -0.739, "structure_is_from": "the Materials Project"}], "energy_above_that_mixture_meV_per_atom": 8}, "notes_on_the_results": {"notes": ["The strongest bonds, judged by their lengths, form layers, and the shortest contact between those is H–H at 2.09 Å. Between atoms other than H it is N–B at 3.53 Å.", "The formation energy is relative to N₂ molecules, H₂ molecules, hcp Y (ferromagnetic in r²SCAN+rVV10, unlike the real metal; the moments lower it by about 40 meV per atom) and α-rhombohedral B.", "The relaxed crystal is itself among the listed phases, one from the Materials Project, and the Materials Project or the COD lists a sample in its space group.", "No moments survive from a start with parallel spins.", "The band gap is indirect, from the zone-boundary point k = (1, 0, 0) to Γ. The least direct gap lies at Γ. Here k is in the reciprocal axes of the conventional cell."]}, "run_times": {"relaxation_and_ground_state": ["The learned potential PET-MAD, first guess at the structure, which DFT may not use (40 atoms): 20 s on 4 vCPUs (AMD EPYC).", "r²SCAN+rVV10 single point (40 atoms, 36 k-points, spin-polarised): 10 s on 16 vCPUs (AMD EPYC).", "r²SCAN+rVV10 relaxation, 2 runs (40 atoms): 12 s (144 k-points, 2 steps) and 18 s (36 k-points, 9 steps) on 16 vCPUs (AMD EPYC).", "r²SCAN+rVV10 single point with band energies, 3 runs (40 atoms, 36 k-points): from 7 s (bands at 7 k-points) to 10 s (bands at 38 k-points) on 16 vCPUs (AMD EPYC), summing to 25 s.", "Together these used 19 vCPU-minutes."]}}